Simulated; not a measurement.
{"material": "amorphous Al₆₁P₂₈Si₁₁ oxide", "family": "silicate glasses and oxynitrides", "design": {"base": "Al", "second": "Si", "second_percent": 11, "third": "P", "third_percent": 28, "fourth": null, "fourth_percent": 0, "nitrogen": 0}, "nominal_atomic_percent": {"Al": 21.52, "O": 64.73, "P": 9.88, "Si": 3.88}, "method": "One cell of this glass, which learned potentials quenched from the melt and DFT then relaxed. One cell's values scatter about the glass's. Springs kept the hot anions from pairing. So fast a quench leaves more disorder than a real glass has, and the composition may really crystallise or unmix. VASP then calculated the cells in r²SCAN+rVV10 at one k-point, without spin. A cell counts as relaxed if no force is over 0.15 eV/Å. A learned potential proposes how the ions follow a strain or a field, and directions in which it slides are pinned. That can leave one cell's modulus a fifth too high. The moduli are Voigt's averages, an upper bound. Neighbours are counted within 1.32 times the cation's usual distance to its three nearest anions, and their means are over the cations. The mean bond length averages each kind of bond's median. The formation energy is from the elements' crystals and molecules, whose runs had their own cutoff and k-meshes, with no correction. The electrons' responses are plain r²SCAN's. The spectrum is of independent electrons on a finer mesh, with the empty bands raised by HSE06's shift. Tauc's line is fitted where α is 30,000 to 200,000 per cm, and no gap is given where it ends well below the cells' lowest transitions. The index is at 633 nm, from ε∞ in a finite field, with that spectrum's dispersion.", "check_against_measurements": {"summary": "Against measurements on dense films and bulk glasses of oxides and oxynitrides, this method's mean error, and its root-mean-square error in a change, were: density 1% low and 5% (45 cases); Young's modulus 18% low and 21% (29 cases); index 1% high and 3% (34 cases); dielectric constant κ 3% low and 37% (76 cases); Tauc gap 13% low and 23% (31 cases, and 1 with no value). Over amorphous materials of all sorts, they were 1% high and 2% for 50 bond lengths, and 1% high and 13% for 53 coordination numbers. No formation energy or thermal conductivity was compared.", "properties": {"density": {"bar": "met", "least_change_taken_as_resolved": "12%"}, "Young's modulus": {"bar": "missed, with an error in a change of 21% (23% among films), against a bar of 11% and 64% for predicting no change", "least_change_taken_as_resolved": "26%"}, "refractive index": {"bar": "missed, with an error in a change of 4.1% among films, against a bar of 3.5% and 19% for predicting no change", "least_change_taken_as_resolved": "7%"}, "dielectric constant κ": {"bar": "missed, with an error in a change of 37% (45% among films), against a bar of 15% and 90% for predicting no change", "least_change_taken_as_resolved": "57%"}, "Tauc gap": {"bar": "missed, with an error in a change of 23%, against a bar of 9% and 39% for predicting no change", "least_change_taken_as_resolved": "26%"}, "mean bond length": {"bar": "missed, with an error in a change of 2.7% among films, against a bar of 2% and 22% for predicting no change", "least_change_taken_as_resolved": "4%"}, "mean coordination number": {"bar": "missed, with an error in a change of 13% (15% among films), against a bar of 10% and 69% for predicting no change", "least_change_taken_as_resolved": "17%"}}}, "atoms_in_the_cell": {"Al": 22, "O": 66, "P": 10, "Si": 4}, "density_g_per_cm3": 2.728, "youngs_modulus_gpa": 100.209, "mean_coordination": 4.306, "mean_bond_length_angstrom": 1.708, "formation_energy_ev_per_atom": -2.931, "static_dielectric_constant": 5.621, "refractive_index": 1.565, "tauc_gap_ev": 6.493, "bulk_modulus_gpa": 69.334, "shear_modulus_gpa": 39.793, "electronic_dielectric_constant": 2.42, "hse06_gap_between_levels_at_gamma_ev": 5.84, "failures": [], "structure_from_the_learned_potential": {"cubic_cell_side_angstrom": 10.784, "positions_angstrom": {"Al": [[10.463, 5.295, 2.967], [8.772, 3.244, 8.304], [2.052, 7.909, 9.708], [5.011, 4.461, 2.07], [2.896, 0.763, 4.198], [9.9, 7.245, 0.092], [3.872, 8.49, 3.28], [8.421, 9.539, 9.167], [5.427, 10.279, 5.293], [0.721, 10.476, 6.288], [8.958, 7.538, 2.953], [1.785, 6.683, 1.418], [7.63, 5.531, 6.829], [9.337, 9.787, 1.536], [1.191, 9.167, 3.08], [8.36, 1.604, 2.849], [2.403, 5.74, 7.38], [2.28, 3.976, 3.023], [5.258, 9.044, 9.417], [3.487, 1.73, 6.533], [10.513, 5.987, 7.987], [3.195, 2.026, 1.461]], "O": [[7.08, 0.573, 3.496], [4.997, 5.003, 5.811], [1.575, 6.704, 8.553], [0.156, 0.585, 10.46], [0.605, 9.057, 4.924], [8.925, 0.45, 9.176], [6.259, 1.541, 10.429], [3.166, 6.907, 0.172], [2.197, 7.702, 2.762], [10.319, 8.756, 2.552], [1.207, 5.121, 2.012], [7.332, 7.277, 6.75], [2.55, 3.174, 6.021], [7.707, 4.838, 5.243], [7.782, 2.524, 1.422], [2.691, 6.214, 5.752], [3.588, 0.344, 7.737], [5.095, 6.118, 1.549], [1.952, 9.68, 10.008], [5.436, 9.528, 3.657], [9.055, 4.833, 7.604], [0.9, 4.243, 4.261], [2.426, 1.221, 0.14], [8.864, 8.43, 5.135], [7.571, 6.51, 3.417], [1.286, 10.282, 1.569], [0.911, 4.765, 7.113], [6.371, 4.696, 7.764], [5.872, 3.835, 0.556], [4.447, 0.989, 5.118], [9.16, 8.938, 10.726], [8.936, 4.419, 3.133], [6.936, 9.701, 6.014], [4.798, 2.827, 7.215], [1.956, 0.768, 5.657], [9.595, 6.45, 1.638], [10.531, 7.108, 6.662], [3.745, 8.667, 8.536], [5.474, 7.549, 10.307], [6.762, 9.492, 8.91], [0.849, 7.522, 0.22], [4.635, 10.446, 10.326], [8.871, 2.226, 4.415], [7.789, 3.306, 9.777], [3.448, 3.721, 1.516], [1.868, 9.309, 7.142], [9.898, 0.374, 5.726], [0.397, 0.4, 7.981], [9.445, 0.603, 2.011], [4.708, 1.16, 1.587], [2.804, 9.931, 3.575], [4.558, 7.202, 4.227], [10.263, 2.524, 8.995], [6.503, 10.348, 1.146], [10.65, 2.692, 6.089], [4.458, 8.5, 1.576], [3.715, 4.826, 3.614], [9.668, 6.529, 9.378], [3.872, 5.021, 8.042], [10.288, 6.706, 4.063], [8.912, 9.082, 7.511], [4.251, 9.294, 6.199], [8.431, 2.142, 6.91], [7.903, 8.95, 2.47], [2.436, 2.067, 3.066], [6.405, 4.283, 3.186]], "P": [[5.476, 0.478, 0.467], [7.952, 8.64, 6.411], [6.989, 2.898, 0.201], [7.633, 5.016, 3.73], [10.334, 1.007, 9.056], [4.983, 4.337, 7.229], [3.32, 9.656, 7.358], [1.525, 10.771, 0.175], [4.617, 7.256, 0.725], [9.407, 1.814, 5.764]], "Si": [[1.067, 3.736, 5.831], [10.427, 7.783, 5.274], [3.964, 5.882, 4.847], [6.708, 9.999, 2.766]]}}, "structure_relaxed_by_dft": {"cubic_cell_side_angstrom": 10.803, "positions_angstrom": {"Al": [[10.481, 5.308, 2.974], [8.792, 3.244, 8.328], [2.04, 7.913, 9.736], [5.023, 4.471, 2.071], [2.898, 0.765, 4.205], [9.902, 7.253, 0.095], [3.878, 8.508, 3.28], [8.444, 9.542, 9.186], [5.435, 10.292, 5.294], [0.726, 10.502, 6.303], [8.972, 7.556, 2.973], [1.777, 6.699, 1.425], [7.647, 5.535, 6.849], [9.367, 9.805, 1.55], [1.192, 9.181, 3.094], [8.379, 1.61, 2.856], [2.398, 5.757, 7.391], [2.284, 3.986, 3.019], [5.271, 9.062, 9.425], [3.501, 1.74, 6.54], [10.525, 6.002, 8.0], [3.209, 2.03, 1.464]], "O": [[7.091, 0.581, 3.493], [4.995, 5.003, 5.807], [1.569, 6.72, 8.565], [0.172, 0.58, 10.471], [0.607, 9.077, 4.936], [8.952, 0.43, 9.197], [6.288, 1.54, 10.454], [3.157, 6.94, 0.18], [2.204, 7.72, 2.765], [10.336, 8.77, 2.574], [1.209, 5.139, 2.022], [7.364, 7.281, 6.755], [2.552, 3.175, 6.034], [7.719, 4.848, 5.259], [7.806, 2.52, 1.421], [2.691, 6.225, 5.761], [3.584, 0.35, 7.743], [5.084, 6.121, 1.531], [1.949, 9.681, 10.035], [5.441, 9.55, 3.656], [9.073, 4.834, 7.629], [0.907, 4.247, 4.261], [2.441, 1.189, 0.164], [8.885, 8.441, 5.139], [7.59, 6.524, 3.44], [1.266, 10.28, 1.569], [0.905, 4.782, 7.117], [6.369, 4.714, 7.767], [5.894, 3.832, 0.568], [4.451, 0.985, 5.124], [9.184, 8.957, 10.756], [8.95, 4.431, 3.156], [6.942, 9.69, 6.006], [4.802, 2.843, 7.22], [1.959, 0.771, 5.66], [9.611, 6.469, 1.651], [10.538, 7.121, 6.675], [3.755, 8.7, 8.546], [5.464, 7.568, 10.321], [6.785, 9.492, 8.925], [0.834, 7.521, 0.222], [4.663, 10.467, 10.338], [8.878, 2.217, 4.432], [7.807, 3.309, 9.801], [3.456, 3.727, 1.515], [1.875, 9.331, 7.145], [9.924, 0.383, 5.743], [0.397, 0.394, 7.998], [9.466, 0.604, 2.023], [4.724, 1.169, 1.575], [2.809, 9.952, 3.571], [4.564, 7.223, 4.234], [10.277, 2.513, 9.015], [6.515, 10.365, 1.151], [10.664, 2.705, 6.088], [4.472, 8.51, 1.582], [3.717, 4.845, 3.611], [9.672, 6.569, 9.382], [3.871, 5.036, 8.038], [10.311, 6.717, 4.072], [8.92, 9.105, 7.515], [4.253, 9.323, 6.208], [8.462, 2.148, 6.929], [7.921, 8.966, 2.479], [2.448, 2.072, 3.072], [6.418, 4.307, 3.194]], "P": [[5.497, 0.477, 0.465], [7.969, 8.648, 6.414], [7.009, 2.898, 0.206], [7.646, 5.03, 3.748], [10.354, 0.995, 9.074], [4.983, 4.35, 7.229], [3.323, 9.681, 7.368], [1.526, 10.773, 0.182], [4.614, 7.27, 0.723], [9.429, 1.821, 5.776]], "Si": [[1.07, 3.745, 5.835], [10.451, 7.796, 5.283], [3.966, 5.897, 4.85], [6.725, 10.017, 2.772]]}}, "run_times": ["melt and quench on the learned potential PET-MAD-S 1.6 (with VASP's single points, to correct its pressure), 6 runs (102 atoms): 5,855 to 8,003 s each on 4 vCPUs (AMD EPYC).", "r²SCAN+rVV10 relaxation in VASP, 6 runs (102 atoms): 224 to 641 s each on 16 vCPUs (AMD EPYC, Intel Xeon).", "r²SCAN response to a field in VASP, 4 runs (102 atoms): 744 to 1,490 s each on 16 vCPUs (AMD EPYC, Intel Xeon).", "r²SCAN+rVV10 force constants in VASP, 4 runs (102 atoms): 336 to 764 s each on 16 vCPUs (AMD EPYC, Intel Xeon).", "r²SCAN+rVV10 elastic constants in VASP, 6 runs (102 atoms): 665 to 1,051 s each on 16 vCPUs (AMD EPYC).", "HSE06 levels in VASP, 4 runs (102 atoms): 80 to 188 s each on 16 vCPUs (AMD EPYC, Intel Xeon).", "r²SCAN optical spectrum in VASP, 4 runs (102 atoms): 471 to 598 s each on 16 vCPUs (AMD EPYC, Intel Xeon).", "r²SCAN response to a field in VASP (again, by damped steps, as the Born charges had missed their sum rule) (102 atoms): 1,397 s on 16 vCPUs (AMD EPYC)."]}